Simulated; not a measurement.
{"formula": "NaClO3", "space_group": "P2_13", "property": "a first look at the mean thermal expansion and, from orthorhombic up, each axis's", "method": {"name": "quasi-harmonic phonons in a learned potential, starting from the crystal as relaxed in r²SCAN", "program": "the learned potential PET-OMat", "settings": {"potential": "PET-OMat"}, "run_in": "PET-OMat", "by_quantity": ["bulk modulus: PET-OMat, Reuss's bound at 300 K, on a structure that the potential relaxed and DFT didn't", "Grüneisen parameter, linear thermal expansion: PET-OMat, quasi-harmonic to first order, on a structure that the potential relaxed and DFT didn't, at 300 K", "heat capacity: PET-OMat, quasi-harmonic to first order, at constant pressure, on a structure that the potential relaxed and DFT didn't, at 300 K"], "in_general": "The potential, not DFT, relaxes the crystal, whose phonons are calculated with it pulled and pushed. Grüneisen's relation gives the expansion, at the volume of 0 K. A potential's phonons can change erratically with strain. Which axis expands most is often wrong. The potential gives the forces and stresses. Our own scripts relax the crystal and take its compliance and force constants by finite differences, phonopy interpolates those, and the scripts sum over the modes.", "caveats": ["This first-order formula was chosen here over the full quasi-harmonic one because it matched measured expansions better, and this crystal may have been among those compared."]}, "notes": ["Thermal expansion, quasi-harmonic to first order, in the learned potential PET-OMat, which learned PBE. The potential itself relaxed the crystal, to 14.92 Å³ per atom, and every value here is for that structure, which DFT didn't relax. The phonons are on a dense mesh, with the crystal pulled and pushed a little. It leaves out electrons, spins, defects, melting and other changes of phase, and any anharmonicity beyond the modes' shift with strain."], "structure": {"cell": {"a": 6.539}, "sites": [["Na", "4a", 0.0692, 0.0692, 0.0692], ["Cl", "4a", 0.4152, 0.4152, 0.4152], ["O", "12b", 0.0007, 0.1993, 0.4063]], "relaxed_in": "r²SCAN", "starting_structure": "a measured one from the Crystallography Open Database"}, "values": {"mean_linear_thermal_expansion_at_300_K_by_a_learned_potential_in_10⁻⁶/K": 51.8, "mean_linear_thermal_expansion_from_300_to_1000_K_by_a_learned_potential_in_10⁻⁶/K": null, "mean_Grüneisen_parameter_at_300_K_by_a_learned_potential": 1.65, "thermal_pressure_coefficient_at_300_K_by_a_learned_potential_in_MPa/K": 3.42, "Reuss_bulk_modulus_at_300_K_by_a_learned_potential_in_GPa": "17.4 (and 24.4 at 0 K without vibrations)", "heat_capacity_at_constant_pressure_at_300_K_by_a_learned_potential_in_J/(K·mol_of_atoms)": 20.4, "thermal_expansion_along_a_at_300_K_by_a_learned_potential_in_10⁻⁶/K": 51.8, "thermal_expansion_along_b_at_300_K_by_a_learned_potential_in_10⁻⁶/K": 51.8, "thermal_expansion_along_c_at_300_K_by_a_learned_potential_in_10⁻⁶/K": 51.8}, "notes_on_the_results": {"notes": ["At 300 K the mean linear coefficient is 51.8 × 10⁻⁶/K. The mean coefficient is 39.2 at 100 K, 49.0 at 200 K and 53.0 at 400 K. By 500 K its mean length has changed by over 1.7%, beyond which this first-order theory isn't trusted. At face value, and if the crystal stays solid, it gives an average of 53.8 from 300 to 1000 K, which isn't counted as a result. The modes and the stiffness are kept as at 0 K, so a real crystal's coefficient usually rises further when hot.", "At 300 K the coefficient is the mean Grüneisen parameter, 1.65, times the heat capacity, 2.07 J/(K cm³), over three times the bulk modulus, 22.0 GPa by Reuss's bound, all at the volume that zero-point motion gives at 0 K. The first two multiply to the thermal pressure coefficient, by which the pressure rises at fixed volume: 3.42 MPa/K.", "The lowest third of the modes, at 92 cm⁻¹ on average and with 59% of their kinetic energy on O, have a Grüneisen parameter of 1.87, and add 25.2 × 10⁻⁶/K to the mean coefficient. For the middle third (221 cm⁻¹, 51% on O) those are 2.07 and 25.6, and for the highest (745 cm⁻¹, 71% on O) 0.18 and 1.0.", "Zero-point motion changes the static crystal's volume by +1.76%, and warming to 300 K by a further +3.53%. That takes the bulk modulus from the static crystal's 24.4 GPa to 17.4. The heat capacity at 300 K is 19.0 J/(K·mol of atoms) at constant volume, and 20.4 at constant pressure."]}, "run_times": {"this_calculation": ["The learned potential PET-OMat, relaxation (20 atoms): 13 s on 4 vCPUs (Intel Xeon).", "The learned potential PET-OMat, relaxation, and quasi-harmonic phonons in supercells (20-atom unit cell): 1.8 min on 4 vCPUs (Intel Xeon).", "Together these used 8.1 vCPU-minutes."]}}